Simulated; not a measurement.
{"formula": "In3Ga2F9", "space_group": "R-3c", "property": "elastic stiffness", "method": {"name": "r²SCAN, from the stresses under small strains with the atoms relaxed, at 0 K", "program": "dft", "known_error": "In our tests of r²SCAN on semiconductors and insulators without moments, the bulk modulus was typically 6% from the measured one (167 crystals), and the shear modulus 4%, mostly too high (57)."}, "notes": ["The remaining notes are on the crystal's structure and ground state.", "The gap of a halide in r²SCAN is typically 25 to 35% too narrow, by our tests."], "caution": "Some of these results are doubtful; see the notes after them.", "structure": {"cell": {"a": 10.556, "c": 14.336}, "sites": [["In", "18e", 0.3772, 0, 0.25], ["Ga", "12c", 0, 0, 0.1531], ["F", "18e", 0.8652, 0, 0.25], ["F", "36f", 0.0165, 0.1603, 0.0912]], "relaxed_in": "r²SCAN", "starting_structure": "a calculated one from the Alexandria database"}, "values": {"bulk_modulus_GPa": null, "shear_modulus_GPa": null, "young_modulus_GPa": null, "poisson_ratio": null, "elastically_stable": null, "elastic_constants_GPa": null, "density_g_per_cm3": 4.72}, "ground_state": {"method": "r²SCAN", "program": "dft", "energy_above_hull_meV_per_atom": 67, "magnetic_order": "none"}, "notes_on_the_results": {"notes": ["A strain of about 1% moves atoms by up to 0.89 Å, and that cell ends about 13 meV per atom below the relaxed crystal. So the crystal is unstable, or only a small barrier keeps it from a lower structure, and there are no reliable elastic constants. Atoms of the site In move furthest, one of them roughly along [011], under the strain ε₃ = +1%, ε₄ = +0.7%, ε₅ = −1.3% (x along a and y in the plane of a and b).", "A linear fit to the stresses all the same gives, in GPa, C₁₁ = 7.4, C₁₂ = 61.4, C₁₃ = 0.4, C₃₃ = 32.1, C₄₄ = −29.5, C₁₄ = −25.7 (atoms relaxed under strains of about 1%, x along a and y in the plane of a and b). By those the crystal would be mechanically unstable, but such a fit can't show that it is. These numbers may be far off, and don't count as results.", "That fit includes the lower structure's stress, so its numbers aren't this crystal's."]}, "run_times": {"this_property": ["r²SCAN relaxation in a fixed cell for the elastic constants, 4 runs (28 atoms, 50 k-points): from 28 s (10 steps) to 1.9 min (11 steps) on 16 vCPUs, summing to 4.9 min."]}}